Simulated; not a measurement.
{"formula": "LuTiSi", "space_group": "P4/nmm", "property": "magnetic moments under pressure", "method": {"name": "r²SCAN, from cells of slightly less and more volume with the shape and atoms relaxed, at 0 K", "program": "dft", "known_error": "In our tests of r²SCAN on three strongly magnetic metals, the net moment's fall with pressure was within 12% of the measured one in two of them, but three times too small in YFe₂, and in 29 crystals whose d ln m/d ln V was 1 or more, another meta-GGA found no magnetic order in half, and typically differed by a factor of two in the rest."}, "notes": ["The remaining notes are on the crystal's structure and ground state.", "r²SCAN can give a metal moments that are too large, or that the real one lacks, and can choose the wrong order."], "values": {"log_moment_slope_with_log_volume": 0.75, "hydrostatic_bulk_modulus_GPa": 101}, "structure": {"origin_choice": 2, "cell": {"a": 3.96, "c": 7.437}, "sites": [["Lu", "2c", 0.25, 0.25, 0.3481], ["Ti", "2a", 0.75, 0.25, 0], ["Si", "2c", 0.25, 0.25, 0.753]], "relaxed_in": "r²SCAN", "starting_structure": "a calculated one from the Materials Project"}, "ground_state": {"method": "r²SCAN", "program": "dft", "energy_above_hull_meV_per_atom": 0, "magnetic_order": "ferromagnetic"}, "notes_on_the_results": {"notes": ["With 2% less and more volume (steps of 0.02 in ln V), and the shape and atoms relaxed, in the same magnetic order, the pressure changes by +2.11 and −1.94 GPa, which is a bulk modulus of 101 GPa. Each 1% of volume changes a by 0.34% and c by 0.32%.", "The integral of the spin density's size, which is 0.40 μB per atom, changes by −1.59% when squeezed and by +1.41% when stretched, so d ln m/d ln V is 0.75. The net moment changes by −0.013 and +0.012 μB per formula unit."]}, "run_times": {"this_property": ["r²SCAN relaxation in a fixed cell, 5 runs (6 atoms, 810 k-points, spin-polarised): from 14 s (1 step) to 25 s (4 steps) on 16 vCPUs (AMD EPYC), summing to 97 s."]}}